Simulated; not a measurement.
{"formula": "Ce2RuZn4", "space_group": "P4/nmm", "property": "a calculation that gave no result", "of": {"calculation": "the Boltzmann equation for a magnet"}, "method": {"name": "An attempt at harmonic phonons and their coupling to each spin's electrons by linear response in PBEsol, without spin–orbit coupling, and then at the Boltzmann equation", "program": "dft"}, "notes": ["The remaining notes are on the crystal's structure and ground state.", "r²SCAN leaves the 4f electron of trivalent Ce at the Fermi level, which can make an insulator a metal. A partly filled 4f shell has several states in r²SCAN, and a calculation can end in one that is up to 0.1 eV per atom above the lowest.", "r²SCAN can give a metal moments that are too large, or that the real one lacks, and can choose the wrong order."], "caution": "The crystal's structure or ground state is in some doubt; see the notes after the results.", "structure": {"origin_choice": 2, "cell": {"a": 7.143, "c": 5.164}, "sites": [["Ce", "2a", 0.75, 0.25, 0], ["Ce", "2c", 0.25, 0.25, 0.2166], ["Ru", "2b", 0.75, 0.25, 0.5], ["Zn", "8j", 0.0665, 0.0665, 0.7047]], "relaxed_in": "r²SCAN", "starting_structure": "a calculated one from the Materials Project"}, "ground_state": {"method": "r²SCAN", "program": "dft", "energy_above_hull_meV_per_atom": 0, "magnetic_order": "antiferromagnetic", "kind_of_order_is_decided_in_this_method": false}, "notes_on_the_results": {"notes": ["It was stopped before it finished.", "The remaining notes are on the crystal's structure and ground state.", "The magnetic order is undecided, since the states that were compared may fill their orbitals differently."]}, "run_times": {"this_calculation": ["PBEsol single point (28 atoms, 24 k-points, spin-polarised): 32 s on 4 vCPUs (Intel Xeon).", "PBEsol single point (28 atoms, 200 k-points, spin-polarised): 20 s on 16 vCPUs (AMD EPYC).", "PBEsol relaxation (28 atoms, 90 k-points, spin-polarised, 6 steps): 82 s on 16 vCPUs (Intel Xeon).", "PBEsol DFPT electron–phonon coupling with its ground state and Boltzmann resistivity, unfinished (28 atoms, 108 k-points, 4-point q-mesh, spin-polarised): 20 h on 60 vCPUs (Intel Xeon).", "Together these used 1201 vCPU-hours."]}}